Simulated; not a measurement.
{"formula": "Mg14ZnNiO16", "space_group": "P4/mmm", "property": "effective masses", "method": {"name": "r²SCAN+U without spin–orbit coupling or phonons, as the bare bands' conductivity masses, averaged over each edge's carriers at 300 K", "program": "The DFT code and BoltzTraP2 26.3.1"}, "notes": ["A carrier's mass is the harmonic mean over directions.", "The distance to the next band is the least at one k-point, among the states within 0.1 eV of the edge.", "The masses are averaged over magnetic domains.", "The moments are held in their order, which a real crystal may have lost at 300 K. Another order, even of nearly the same energy, can halve or double a heavy mass.", "Values are capped at 50 mₑ. A heavier mass is only rough, and the interpolation's noise can make it far too light.", "The calculated cell is nearly 32 copies of a smaller one. That folds the bands, so the next band can be the same one, brought from another wavevector.", "These masses can depend strongly on the U, and with the same U two codes differed by a quarter in one of our tests. Real carriers in such a crystal may hop as small polarons, which are left out.", "The remaining notes are on the crystal's structure and ground state.", "In our tests on oxides of divalent Mn or Ni, the gap in r²SCAN with a U was mostly too narrow, by up to 1.8 eV.", "r²SCAN+U can choose the wrong magnetic order, or give one to a crystal that really has none."], "caution": "Some of these results are doubtful; see the notes after them.", "values": {"electron_mass_mₑ": "over 50", "electron_masses_by_direction_mₑ": {"in the ab plane": "over 50", "along c": 47}, "electron_density_of_states_mass_mₑ": 17, "effective_density_of_conduction_states_at_300_K_per_cm3": 1.7e+21, "distance_to_the_next_conduction_band_of_its_spin_eV": 0.02, "hole_mass_mₑ": 2.1, "hole_masses_by_direction_mₑ": {"in the ab plane": 15, "along c": 0.76}, "hole_density_of_states_mass_mₑ": 3.6, "effective_density_of_valence_states_at_300_K_per_cm3": 1.7e+20, "distance_to_the_next_valence_band_of_its_spin_eV": 0.09}, "structure": {"cell": {"a": 8.413, "c": 4.208}, "sites": [["Mg", "2e", 0, 0.5, 0.5], ["Mg", "4k", 0.2505, 0.2505, 0.5], ["Mg", "4l", 0.2501, 0, 0], ["Mg", "4n", 0.251, 0.5, 0], ["Zn", "1b", 0, 0, 0.5], ["Ni", "1d", 0.5, 0.5, 0.5], ["O", "1a", 0, 0, 0], ["O", "1c", 0.5, 0.5, 0], ["O", "2f", 0, 0.5, 0], ["O", "4j", 0.25, 0.25, 0], ["O", "4m", 0.2532, 0, 0.5], ["O", "4o", 0.2492, 0.5, 0.5]], "relaxed_in": "r²SCAN+U (U = 2.4 eV on Ni)", "starting_structure": "a calculated one from the Materials Project"}, "ground_state": {"method": "r²SCAN+U", "program": "dft", "energy_above_hull_meV_per_atom": 7, "magnetic_order": "antiferromagnetic"}, "notes_on_the_results": {"notes": ["Electrons: 180 mₑ in the ab plane and 47.0 along c, with a harmonic mean of 93. Their density-of-states mass, with all bands and valleys, is 16.8 mₑ. At the edge's own wavevector, the next band of its spin lies 0.07 eV higher. Among the states within 0.1 eV of the edge, that vertical distance falls to about 0.02 eV."], "on_the_method": {"known_error": "We have no test on magnets or on bands as narrow as its electrons', whose masses depend strongly on the functional and the U, and whose real carriers often hop as small polarons."}}, "run_times": {"this_property": ["r²SCAN+U single point with band energies, 8 runs (64 atoms, 90 k-points, spin-polarised): from 40 s (bands at 1 k-point) to 4.0 min (bands at 160 k-points) on 16 vCPUs (AMD EPYC), summing to 23 min.", "BoltzTraP2, band interpolation and Boltzmann transport (64 atoms, 14 bands, 328 irreducible k-points): 5 s on 4 vCPUs (AMD EPYC).", "Together these used 6.2 vCPU-hours."]}}